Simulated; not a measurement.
{"title": "Electromigration: the electrons' wind on Al as it jumps into a vacancy of CuAl2", "method": "Plane-wave PAW DFT, at 570 eV with a Fermi–Dirac smearing of 0.1 eV and no spin–orbit coupling, in a cell of 96 sites at the cold lattice. r²SCAN relaxed this named jump's ends, from shaken starts, and its path, by a nudged elastic band of five images that also tried three routes to the side, and searched its start and top for lower electronic states. Other routes through the crystal weren't searched here. On a spline through that band, and with no further relaxation, 9 images (half of them by symmetry) gave self-consistent Hamiltonians on 4×4×4 k-points, which the program projected on s, p and d orbitals on 2×2×2. The highest energy is that of a parabola through the top three. The wind is from our own script, and not from that program. It sets each Hamiltonian into the infinite crystal, solves for the scattered waves at the Fermi level (broadened by 0.06 eV) to all orders, fills them as a current would with one relaxation time for all, and sums their work on the atom and its yielding neighbours. Between images it interpolates the Hamiltonians by a cubic, and takes more points of that wherever the force peaks. PBEsol, RPBE and LAK take the same path, scaled to each one's own volume of the crystal, and start from the same spin state. This is a jump in the bulk, whereas atoms in a thin line mostly move along its boundaries and faces. LAK's energies aren't given.", "our tests": "From cells of 64 sites to ones of 108 or 125, r²SCAN's K changed by 1 to 11% for the own atoms of Al, Cu and Mo, by 9 µΩ·cm (over half of a value near zero) for Rh's, and by 40% for Ni in NiAl. From about 100 sites to twice as many, it changed by 7% for that jump and by 4% for one of Al in CuAl2. Twice as many images changed it by 2% or less for Mn in Cu and Nb in Al3Nb, by 3 and 12 µΩ·cm (17% and nearly all, of values near zero) for Ir in IrAl and Rh in RhSi, and by 6 to 48% for Co in Cu, Rh, Ir, W and Co2Si, whose electronic state seems to switch on the way. A band of 11 images changed it by at most 5% in five crooked jumps, and twice the broadening raised Mo's by 11%. On unrelaxed jumps in PBEsol, a rough second route through the program's own linear response gave the force at the top within about 15% in Cu and Al and 35% in Mo. The single relaxation time is untested, and matters most where electrons and holes nearly cancel.", "lab check": "This method missed its lab check. Against 14 firmly measured effective charges times resistivities, nearly all in noble or simple metals, the main method had the wrong sign in 1 (sodium, whose cold cell distorted), and erred by a factor of 1.7 on average, with a wrong sign counted as tenfold. Against 14 less certain ones it had the wrong sign in 4, and the factor was 3.3. In transition metals its sign was wrong in 3 of 4. Most measurements include the direct force, and laboratories differ severalfold. We found none for Ru, Mo, Rh, Ir, W or a compound.", "host": {"formula": "CuAl2", "structure": "θ phase", "space group": "I4/mcm (140)", "a, b and c in r²SCAN, Å": [6.001, 6.001, 4.8]}, "jump": {"sites": "from the Al site to another", "length, Å": 2.85, "in units of a, b and c": [0.18, 0.18, -0.5], "its path, in r²SCAN": "With its copies this jump leads only along chains. By itself it then carries matter only that way, so K along the jump needn't be that of the drift."}, "result": {"about": "K is the current's work over the whole jump, divided by the jump's length, the charge e and the current density. It's negative where the atom is pushed along the electrons' flow, towards the anode, and K over the metal's resistivity is the wind's part of this jump's effective charge Z*. The field's direct force isn't in it. An element's measured Z* combines all the jumps that carry it through the crystal, and a solute's also has the flow of vacancies around it.", "the wind's coefficient K, in µΩ·cm, for a current along the jump": {"r²SCAN": -92, "PBEsol": -97, "RPBE": -114, "LAK": -101}, "K with the Fermi level 0.05 eV lower and higher, in r²SCAN": [-90, -93], "direction": "As calculated, with the current along the jump, the wind pushes it along the electrons' flow in each method, and their range is 22% of their mean.", "K for other currents, over the jump's length in their direction, in r²SCAN": {"along c": -94, "across c": -87}, "the size of its mean force at 10 MA/cm², in r²SCAN, eV/µm": 0.092, "the highest energy over the start, with no current, eV": {"r²SCAN": 0.56, "PBEsol": 0.53, "RPBE": 0.52}, "rates": {"about": "The common logarithm of (kT/h) exp(−E/kT), per second, for this jump once the vacancy is there, with the highest energy as E. The prefactor is assumed, so it may be a power of ten or two off. In our tests, larger cells changed such barriers by up to 7%, or by up to about 2.5 powers of ten at 105 °C.", "105 °C": {"r²SCAN": 5.4, "PBEsol": 5.8, "RPBE": 6.0}, "400 °C": {"r²SCAN": 9.0, "PBEsol": 9.2, "RPBE": 9.3}}}, "along the path, in r²SCAN": {"the atom's progress along the jump at each image, Å": [0.11, 0.41, 0.74, 1.08, 1.43, 1.77, 2.12, 2.45, 2.74], "energy at each image, eV": [0.0, 0.06, 0.24, 0.46, 0.56, 0.46, 0.24, 0.06, 0.0], "K in each stretch between images, µΩ·cm": [-28, -72, -129, -158, -158, -129, -71, -28], "its nearest atoms in r²SCAN, Å": {"at the start": ["2 Cu at 2.54", "2 Cu at 2.57", "1 Al at 2.75", "1 Al at 2.88", "2 Al at 3.02"], "at the top": ["2 Cu at 2.33", "4 Al at 2.79"]}, "the whole defect's resistivity, µΩ·cm per at.%": {"by our script, with Ziman's formula, along the jump": {"at the start": 6.65, "at the middle image": 8.74}, "at the start, as a mean over directions": {"by that formula": 6.88, "by the program's own solver, in r²SCAN": 6.68}}}, "series": ["The electrons' wind on the host atoms in conductors for wiring"], "structures, in r²SCAN": {"crystal": {"primitive vectors, Å": [[0.0, 0.0, -4.8004], [3.0007, -3.0007, -2.4002], [-3.0007, -3.0007, 2.4002]], "atoms, Å": ["Cu 0 0 -1.2001", "Cu 0 0 -3.6003", "Al 0.9557 -2.045 -2.4002", "Al -0.9557 -3.9564 -2.4002", "Al -0.9557 -2.045 0", "Al 0.9557 -3.9564 -4.8004"], "supercell, in primitive vectors": [[0, 2, 2], [-2, 2, -2], [-3, 0, -2]]}, "the jump's two sites, Å": [[0.9557, -2.045, -2.4002], [2.045, -0.9557, -4.8004]], "the atom and its nearest at the start, from its first site": ["Al 0.046 0.046 -0.087", "Cu 2.078 -0.981 -1.206", "Cu -0.981 2.078 -1.206", "Cu 2.041 -0.957 1.187", "Cu -0.957 2.041 1.187", "Al -1.895 -1.895 0.012", "Al 1.073 1.073 2.399", "Al -1.893 0.039 -2.4", "Al 0.039 -1.893 -2.399", "Al 1.084 2.987 -0.007", "Al 2.987 1.084 -0.007", "Al 0 -1.906 2.391", "Al -1.906 0 2.391", "Al 1.103 -3.009 0.006", "Al -3.009 1.103 0.006", "Cu 2.078 -0.985 -3.595", "Cu -0.985 2.078 -3.595", "Cu -3.94 -0.945 -1.199", "Cu -0.945 -3.94 -1.199"], "the atom and its nearest at the top, from its first site": ["Al 0.545 0.545 -1.2", "Cu 2.19 -1.101 -1.2", "Cu -1.101 2.19 -1.2", "Al 1.06 3.008 -0.003", "Al -1.919 0.03 -2.397", "Al 3.008 1.06 -0.003", "Al 0.03 -1.919 -2.397", "Cu 2.067 -0.957 -3.572", "Cu -0.957 2.067 -3.572", "Cu 2.046 -0.977 1.172", "Cu -0.978 2.046 1.172", "Al 0.038 0.038 -4.724", "Al 1.052 1.052 2.324", "Al 2.981 2.981 -2.416", "Al -1.892 -1.892 0.016", "Al 1.123 -3.04 0.018", "Al 4.129 -0.034 -2.419", "Al -3.04 1.123 0.018", "Al -0.034 4.129 -2.419"]}, "run_times": ["r²SCAN relaxation of the perfect crystal (6 atoms): 16 s on 8 vCPUs (AMD EPYC).", "r²SCAN relaxations and nudged elastic band in the DFT code (95 atoms): 1,562 s on 16 vCPUs (AMD EPYC).", "r²SCAN single points along a jump, with their models in local orbitals, in the DFT code (95 atoms): 1,953 s on 16 vCPUs (Intel Xeon 6975P-C).", "PBEsol stresses of the perfect crystal, for its volume, in the DFT code (6 atoms): 25 s on 8 vCPUs (AMD EPYC).", "PBEsol single points along a jump, with their models in local orbitals, in the DFT code (95 atoms): 1,178 s on 16 vCPUs (Intel Xeon 6975P-C).", "RPBE stresses of the perfect crystal, for its volume, in the DFT code (6 atoms): 25 s on 8 vCPUs (AMD EPYC).", "RPBE single points along a jump, with their models in local orbitals, in the DFT code (95 atoms): 1,326 s on 16 vCPUs (AMD EPYC).", "LAK stresses of the perfect crystal, for its volume, in the DFT code (6 atoms): 29 s on 8 vCPUs (AMD EPYC).", "LAK single points along a jump, with their models in local orbitals, in the DFT code (95 atoms): 1,354 s on 16 vCPUs (AMD EPYC).", "r²SCAN residual resistivity in the DFT code (95 atoms): 124 s on 16 vCPUs (AMD EPYC)."]}